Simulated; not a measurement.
{"formula": "Ba3Sb2P", "space_group": "P-62m", "property": "Pockels effect", "method": {"name": "r²SCAN perturbation theory for χ⁽²⁾, the Raman tensors and the Born charges, and r²SCAN+rVV10 finite displacements for the vibrations at Γ, in a clamped cell at 0 K and at low optical frequency", "program": "The DFT code, with our own scripts for combining those by Veithen, Gonze and Ghosez's formula", "known_error": "In our tests on three crystals whose gaps in r²SCAN are under 1.5 eV, CdSe's r was 0.9 times the measured one, GaAs's 1.4 times, and CuCl's had the wrong sign."}, "notes": ["r is in Voigt's notation, with x along a and z along c. Symmetry gives the entries that aren't listed, and all change sign in the inverted crystal.", "Each largest value is over all polarisations of the light and directions of the field. The field's sense, which isn't given, is the one that makes r positive, and its parts' signs follow that.", "A field E changes the refractive index n by −n³rE/2.", "The values leave out spin–orbit coupling.", "The remaining notes are on the crystal's structure and ground state.", "Without spin–orbit coupling, a narrow gap in r²SCAN+rVV10 of a compound of Sb, Te, Hg or Tl can be too wide as well as too narrow.", "With spin–orbit coupling a gap in r²SCAN+rVV10 is usually too narrow, so it needn't be nearer the real one than the gap without."], "values": {"largest_r_pm_per_V": 1.75, "largest_n3r_pm_per_V": 30.4, "largest_n3r_over_the_permittivity_along_the_field_pm_per_V": 2.9, "of_the_largest_r": {"light_polarised": "along a", "field": "along a", "electrons_part_pm_per_V": 1.58, "ions_part_pm_per_V": 0.18, "clamped_permittivity_along_the_field": 10.5, "vibrations_that_give_most": [{"frequency_cm-1": 82, "part_pm_per_V": 0.24, "kinetic_energy": "93% on Ba"}, {"frequency_cm-1": 182, "part_pm_per_V": -0.21, "kinetic_energy": "88% on P and 12% on Ba"}, {"frequency_cm-1": 116, "part_pm_per_V": -0.18, "kinetic_energy": "50% on Ba and 50% on Sb"}]}, "r_pm_per_V": {"r11": 1.75}, "electrons_parts_pm_per_V": {"r11": 1.58}, "ions_parts_pm_per_V": {"r11": 0.18}, "refractive_indices_for_light_polarised": {"across c": 2.588, "along c": 3.386}}, "structure": {"cell": {"a": 8.974, "c": 6.753}, "sites": [["Ba", "3f", 0.2897, 0, 0], ["Ba", "3g", 0.6623, 0, 0.5], ["Sb", "4h", "1/3", "2/3", 0.2134], ["P", "2e", 0, 0, 0.3303]], "relaxed_in": "r²SCAN+rVV10", "starting_structure": "a calculated one from the Open Quantum Materials Database"}, "ground_state": {"method": "r²SCAN+rVV10", "program": "dft", "energy_above_hull_meV_per_atom": 28, "magnetic_order": "none"}, "notes_on_the_results": {"notes": ["The electrons' response keeps r²SCAN's own gap, which is about 0.5 eV on its k-mesh, though a mesh can miss the band edges. The cell is clamped, as above its acoustic resonances, so the part that a piezoelectric strain adds is left out.", "The product n³r is largest for about the same light and field as r.", "The ratio of n³r to the clamped permittivity along the field is largest for about the same light and field as r."]}, "run_times": {"this_property": ["r²SCAN DFPT Raman tensors and χ⁽²⁾ with their ground state (12 atoms, 36 k-points, 200-point k-mesh for the density and further k-points of its own for the field's response): 8.8 min on 16 vCPUs (AMD EPYC).", "r²SCAN+rVV10 finite-difference Γ-point phonons with their ground state (12 atoms, 80 k-points): 75 s on 16 vCPUs (AMD EPYC).", "r²SCAN DFPT permittivity and Born charges with their ground state (12 atoms, 80 k-points, 441-point k-mesh for the density and further k-points of its own for the field's response): 3.0 min on 16 vCPUs (AMD EPYC).", "Together these used 3.5 vCPU-hours."]}}